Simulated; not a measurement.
{"formula": "C10H6Br4Cl2HgN2", "space_group": "P-4b2", "property": "relaxed structure and formation energy", "method": {"name": "r²SCAN+rVV10", "program": "dft", "known_error": "On molecular and organic crystals with hydrogen in our tests, none with a Hubbard U, it put 14 formation energies 0.1 eV per atom below their measured enthalpies, and made volumes 5% too small, on average. Its competing phases and elements may have used any of our builds. Put on one zero, their energies agreed within 0.13 meV per atom in nine of ten, but about one magnetic run in fifty ended in another state."}, "notes": ["A learned potential took the relaxation's first steps, and DFT finished it. No distortion of lower symmetry was looked for, except any that an order of spins or orbitals brings, so the crystal may be unstable against one.", "The values with spin–orbit coupling rest on a further run, with no atom moved. All the others leave it out.", "The hull is built from a list of measured and predicted phases of these elements, in the same method. Most of those were relaxed by a learned potential and then loosely by DFT, which in a few left the potential's cell as it was.", "The formation energy leaves out zero-point energy, which matters with so much hydrogen.", "An organic compound can lie far above the hull and still keep, since its bonds change only over high barriers.", "The groups are judged by their atoms' distances, and leave out bonds to metals.", "A label such as C1 counts that element's sites, in the structure's order.", "Our list of phases has no other structure of this formula, so none was compared.", "The gap in r²SCAN+rVV10 is typically 20 to 30% too narrow, by our tests."], "values": {"formation_energy_eV_per_atom": -0.051, "energy_above_hull_meV_per_atom": 278, "cohesive_energy_eV_per_atom": 4.45, "band_gap_eV": 3.23, "gap_is_direct": false, "least_direct_gap_eV": 3.39, "density_g_per_cm3": 3.28, "volume_Å3_per_atom": 15.1, "magnetic_order": "none", "formation_energy_with_spin_orbit_eV_per_atom": -0.049, "band_gap_with_spin_orbit_eV": 3.17, "least_direct_gap_with_spin_orbit_eV": 3.34, "covalent_groups_of_non_metals_per_formula_unit": {"C5H3Br2N": 2}, "dimensions_of_bonding": 1, "is_polar": false, "nearest_neighbours_Å": {"C–H": 1.08, "C–N": 1.33, "C–C": 1.39, "C–Br": 1.89, "Hg–N": 2.38, "H–Cl": 2.63}, "neighbours": {"Hg": "2 N at 2.38 Å (180° apart) and 4 Cl at 2.69 Å [HgN₂Cl₄ octahedron]", "C1": "1 H at 1.08 Å and 2 C at 1.39 Å (C–C–C 117°)", "C2": "1 H at 1.08 Å, 1 N at 1.33 Å and 1 C at 1.39 Å (N–C–C 120°)", "C3": "2 C at 1.39 Å (121° apart) and 1 Br at 1.89 Å", "N": "2 C at 1.33 Å (121° apart) and 1 Hg at 2.38 Å", "H1 and H2": "1 C at 1.08 Å", "Br": "1 C at 1.89 Å", "Cl": "4 H (2 at 2.63 and 2 at 2.68 Å) (bonded to other atoms) and 2 Hg at 2.69 Å (Hg–Cl–Hg 92°)"}, "shortest_distances_of_other_pairs_Å": {"Hg–Hg": 3.85}, "lowest_mixture_of_other_formulas": [{"formula": "C", "share_of_atoms": 0.4}, {"formula": "NH4Cl", "space_group": "P-43m", "share_of_atoms": 0.36, "formation_energy_eV_per_atom": -0.706, "structure_is_from": "the Materials Project"}, {"formula": "Br2", "share_of_atoms": 0.1}, {"formula": "HgBr2", "space_group": "Cmc2_1", "share_of_atoms": 0.09, "formation_energy_eV_per_atom": -0.542, "structure_is_from": "the Materials Project"}, {"formula": "HgCl2", "space_group": "Pnma", "share_of_atoms": 0.03, "formation_energy_eV_per_atom": -0.845, "structure_is_from": "the Materials Project"}, {"formula": "N2", "space_group": "P4_2/mnm", "share_of_atoms": 0.02, "formation_energy_eV_per_atom": -0.047, "structure_is_from": "the Materials Project"}], "energy_above_that_mixture_meV_per_atom": 278}, "structure": {"cell": {"a": 13.995, "c": 3.854}, "sites": [["Hg", "2c", 0, 0.5, 0], ["C", "4g", 0.2399, 0.7399, 0], ["C", "8i", 0.0996, 0.2927, 0.1192], ["C", "8i", 0.1686, 0.2216, 0.1219], ["N", "4g", 0.3798, 0.8798, 0], ["H", "4g", 0.1852, 0.6852, 0], ["H", "8i", 0.0277, 0.281, 0.2148], ["Br", "8i", 0.099, 0.8635, 0.7072], ["Cl", "4h", 0.0947, 0.5947, 0.5]], "relaxed_in": "r²SCAN+rVV10", "before_relaxation": {"source": "a measured one from the Crystallography Open Database", "space_group": "P-4b2", "cell": {"a": 14.147, "c": 3.887}, "sites": [["Hg", "2c", 0, 0.5, 0], ["C", "4g", 0.2419, 0.7419, 0], ["C", "8i", 0.1006, 0.2937, 0.1154], ["C", "8i", 0.1676, 0.2239, 0.1157], ["N", "4g", 0.3805, 0.8805, 0], ["H", "4g", 0.193, 0.693, 0], ["H", "8i", 0.0371, 0.2795, 0.2022], ["Br", "8i", 0.1024, 0.8642, 0.7163], ["Cl", "4h", 0.0916, 0.5916, 0.5]]}}, "measured": ["Measured at an unlisted temperature: a = 14.147 Å and c = 3.887 Å (Hu et al., CrystEngComm, 2007; COD 7202778). The relaxed volume is 3.0% smaller. In the measured cell, the relaxed fractional coordinates put every atom but H within 0.07 Å of its measured place, and every H within 0.16 Å. A measured place of H is often rough, above all where it was found with X-rays, which hardly see H and put it too near the atom that it is bonded to."], "notes_on_the_results": {"notes": ["Through its 2 N and 4 Cl, Hg shares edges with 2 Hg. That count leaves out C and Br.", "The strongest bonds, judged by their lengths, form chains, and the shortest contact between those is H–Cl at 2.63 Å. Between atoms other than H it is C–Cl at 3.46 Å.", "The formation energy is relative to solid Hg, graphite, N₂ molecules, H₂ molecules, solid Br₂ and Cl₂ molecules.", "No moments survive from a start with parallel spins.", "The band gap is indirect, from X to Z. The least direct gap lies at Z."]}, "run_times": {"relaxation_and_ground_state": ["The learned potential PET-MAD, first guess at the structure, which DFT may not use (50 atoms): 25 s on 4 vCPUs (AMD EPYC).", "r²SCAN+rVV10 single point (50 atoms, 12 k-points, spin-polarised): 19 s on 16 vCPUs (AMD EPYC).", "r²SCAN+rVV10 single point (50 atoms, 8 k-points): 35 s on 4 vCPUs (AMD EPYC).", "r²SCAN+rVV10 relaxation, 2 runs (50 atoms): 24 s (48 k-points, 2 steps) and 36 s (12 k-points, 9 steps) on 16 vCPUs (AMD EPYC).", "r²SCAN+rVV10 single point with band energies, 3 runs (50 atoms, 12 k-points): from 24 s (bands at 18 k-points) to 39 s (bands at 52 k-points) on 16 vCPUs (AMD EPYC), summing to 89 s.", "r²SCAN+rVV10+SOC single point with band energies (50 atoms, 8 k-points, bands at 13 k-points): 59 s on 16 vCPUs (AMD EPYC).", "Together these used 65 vCPU-minutes."]}}